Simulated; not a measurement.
{"property": "adsorption energy", "adsorbate": "Hf(OiPr)4", "adsorbate_name": "tetraisopropoxohafnium", "adsorbate_formula": "C12H28HfO4", "surface": "Mo(110), with half a layer of O in threefold hollows (2×1)", "series": ["Adsorption of compounds of Hf on Mo(110), with half a layer of O in threefold hollows (2×1), changing the ligands", "Adsorption of Hf(OiPr)4 on metals with adsorbed O, changing the metal, with its usual cover of O", "Adsorption of Hf(OiPr)4 on the metals, nitrides and oxides that meet in selective deposition, changing the surface"], "definition": "The energy of the slab with one adsorbate, less those of the relaxed clean slab and the free adsorbate, so that a negative one means binding. It has no zero-point, thermal or spin–orbit term.", "method": "Plane-wave PAW DFT, with a dipole correction and Gaussian smearing of 0.2 eV, extrapolated to none. r²SCAN+rVV10 relaxed the slabs at a cutoff of 570 eV with a shifted 2×2 mesh, and their energies are single points with a shifted 3×3 mesh. rev-vdW-DF2 and vdW-DF2 each relaxed the lowest structure and its references again, with no search of its own (so a looser form may be lower in it) and with the slab scaled to its own lattice, at 510 eV (570 for vdW-DF2). The free adsorbate is in a box, at Γ with 0.01 eV of smearing, relaxed from a conformer that the learned potential OrbMol chose. The DFT code's cutoffs are the middle of a smooth edge, and its single points have its search for lower electronic states. The slab's runs have no spin.", "slab": "The slab was cut from the bulk crystal, with 4 atomic layers. The lowest 2 are held at the bulk's places. Its pattern was then repeated in a wider cell. Its cell has 104 Mo and 13 O, and one adsorbate on one side, which is 0.55 per nm².", "search": "The learned potential PET-MAD with D3 and another learned potential proposed poses from 240 starts and 48 further moves. DFT took a few steps in 10 trials, and went on to relax 4. The search was for the whole molecule, and didn't look for its reactions, whose products may lie much lower. Starts were put in contact, so a barrier may lie between the gas and a structure here.", "known_errors": "This sort of face wasn't checked against measurements. On others r²SCAN+rVV10 mostly bound small adsorbates too strongly, with mean errors of 23% for atoms, radicals and CO on bare metals, 31% for other molecules there and 41% on bare conducting compounds. Against the RPA on its own structures, on Cu, Ru, Mo and TiN, r²SCAN+rVV10 bound molecules more strongly by 0.42 eV on average (44%, in 38 cases), and atoms and radicals by 0.45 eV (12%, in 17). rev-vdW-DF2 did so by 21% and 13%. In 70 random cases, two searches that were at least as thorough as this one differed by over 0.05 eV in five (by up to 1.2 eV, or about 50%), and in a sixth only one of them found a minimum with the molecule whole. So a lower structure is missed in a few per cent or more. In 25 cases, 1.3 to 2 times the area moved the energy by 0.02 eV on average (1%), and 0.19 at most. On ten metallic faces two more held layers moved CO's and O's energies by 0.06 eV on average (2%), and by 0.13 at most.", "notes": ["The pattern of O is borrowed from W(110).", "The energies count from a single molecule, but its vapour can be largely dimers or larger clusters, from which it would bind less strongly."], "adsorption_energy_eV": {"r²SCAN+rVV10": -3.24, "rev-vdW-DF2": -2.64, "vdW-DF2": -2.03}, "agreement": "The 3 functionals agree on the sign. They span 1.21 eV, or 37% of r²SCAN+rVV10's value.", "log10_of_the_desorption_rate_per_s": {"about": "Only an estimate, which takes the binding energy for the barrier. Its prefactor of 1e16 per second is assumed, and could be off by two or three powers of ten. Each 0.1 eV of error in the energy is about another, and r²SCAN+rVV10 mostly binds too strongly, so the true rate is probably higher, and may lie outside the range. A reaction may come first.", "150 °C": {"r²SCAN+rVV10": -23, "range_over_the_functionals": [-23, -8]}, "300 °C": {"r²SCAN+rVV10": -12, "range_over_the_functionals": [-12, -2]}}, "in_r²SCAN+rVV10": {"geometry": {"about": "A bond here is a distance within 0.4 Å of the sum of two covalent radii, or 0.3 Å with H.", "binding": "Its Hf is bonded to 2 O of the surface; 2 of its O are each bonded to 1 Mo of the surface.", "bonds_to_the_surface": {"adsorbate Hf (which had bonds to 4 O) to surface O (which had bonds to 3 Mo)": {"ang": [2.17, 2.29], "bond_index_ICOBI": [0.43, 0.34]}, "adsorbate O (which had bonds to 1 C and 1 Hf) to surface Mo (which had 1 O among its neighbours)": {"ang": [2.13, 2.22], "bond_index_ICOBI": [0.41, 0.32]}}, "height_of_its_lowest_O_over_the_outermost_O_ang": 1.04, "its_most_changed_bonds_free_and_adsorbed_ang": {"Hf–O": [[1.92, 2.135], [1.922, 2.128], [1.92, 1.971], [1.919, 1.943]], "C–O": [[1.405, 1.455], [1.404, 1.454], [1.404, 1.383], [1.404, 1.42]], "C–H": [[1.099, 1.148], [1.099, 1.109], [1.093, 1.089], [1.091, 1.094]]}, "largest_move_in_the_slab_but_for_H_ang": {"Mo": 0.22}, "shortest_distance_to_its_periodic_images_ang": 6.0}, "parts_of_the_energy_eV": {"straining_the_slab": 0.65, "straining_the_adsorbate": 2.19, "between_its_periodic_images_without_the_slab": -0.01, "joining_the_two_in_those_shapes": -6.07}, "rVV10's_term_within_the_whole_eV": -1.51, "bader_charges_e": {"net_on_the_adsorbate's_atoms": 0.14, "at_its_closest_bonds_before_and_after": {"adsorbate Hf (which had bonds to 4 O)": [2.64, 2.65], "surface O (which had bonds to 3 Mo)": [-1.09, -1.21], "adsorbate O (which had bonds to 1 C and 1 Hf)": [-1.27, -1.2], "surface Mo (which had 1 O among its neighbours)": [0.38, 0.55]}}, "dipole_of_the_free_adsorbate_debye": 0.11, "work_function_clean_and_covered_eV": [5.18, 4.36], "d_band_centre_of_the_clean_site_from_the_fermi_level_eV": {"Mo": -0.36}, "other_relaxed_structures": [{"binding": "Its Hf is bonded to 2 O of the surface; 2 of its O are each bonded to 1 Mo of the surface.", "closest_bonds": ["adsorbate Hf (which had bonds to 4 O) to surface O (which had bonds to 3 Mo), 2.23 Å", "adsorbate Hf (which had bonds to 4 O) to surface O (which had bonds to 3 Mo), 2.33 Å"], "energy_from_the_same_zero_eV": -3.09}, {"binding": "1 of its O is bonded to 1 Mo of the surface; its Hf is bonded to 1 Mo and 1 O of the surface; 1 of its O is bonded to 2 Mo of the surface.", "closest_bonds": ["adsorbate O (which had bonds to 1 C and 1 Hf) to surface Mo (which had 1 O among its neighbours), 2.16 Å", "adsorbate Hf (which had bonds to 4 O) to surface O (which had bonds to 3 Mo), 2.39 Å"], "energy_from_the_same_zero_eV": -2.66}], "structure": {"about": "In Å, from the slab's nearest atom, with z along the outward normal.", "cell_ang": [[13.704, 0.0, 0.0], [-5.41, 13.261, 0.0], [0.0, 0.0, 32.0]], "adsorbate": ["Hf 1.10 -1.49 2.66", "C 4.35 0.42 3.69", "C 4.16 -0.81 2.82", "C 4.13 -2.10 3.63", "O 2.95 -0.64 2.04", "H 5.28 0.33 4.25", "H 3.52 0.50 4.39", "H 4.39 1.32 3.08", "H 5.00 -0.88 2.10", "H 3.38 -2.05 4.42", "H 5.11 -2.25 4.10", "H 3.95 -2.97 2.99", "C -1.57 0.88 3.75", "C -0.42 1.40 2.91", "C 0.68 2.06 3.71", "O 0.10 0.31 2.10", "H -2.35 0.45 3.12", "H -2.00 1.71 4.33", "H -1.22 0.13 4.45", "H -0.83 2.13 2.20", "H 1.53 2.31 3.08", "H 1.01 1.41 4.52", "H 0.29 2.99 4.14", "C 2.08 -0.77 6.75", "C 1.17 -1.54 5.80", "C -0.26 -1.59 6.30", "O 1.23 -0.93 4.52", "H 1.74 0.26 6.84", "H 3.11 -0.77 6.41", "H 2.05 -1.23 7.75", "H 1.53 -2.57 5.70", "H -0.64 -0.58 6.48", "H -0.90 -2.08 5.57", "H -0.32 -2.14 7.24", "C -1.53 -4.52 3.59", "C -0.12 -4.43 3.04", "C 0.77 -5.58 3.44", "O 0.46 -3.22 3.37", "H -2.12 -3.66 3.26", "H -1.50 -4.53 4.68", "H -2.02 -5.44 3.24", "H -0.21 -4.48 1.89", "H 1.76 -5.48 2.98", "H 0.34 -6.54 3.13", "H 0.90 -5.58 4.52"], "nearest_atoms_of_the_slab": ["Mo 0.00 0.00 0.00", "O -0.33 -1.90 1.07", "Mo 2.58 -1.07 -0.11", "O 4.75 -3.75 0.99", "O 2.10 -2.83 1.09", "Mo -1.05 -5.21 -0.18", "O 0.80 3.44 0.97", "O -2.82 -0.69 0.99", "Mo -0.86 2.97 -0.14", "O 5.85 1.36 0.98", "Mo 0.58 -3.22 -0.21", "O 3.31 2.40 0.98", "Mo 5.08 -2.14 -0.21", "O 1.15 -7.84 0.98", "O -1.38 -6.84 1.00", "O -1.73 4.43 0.99", "Mo 6.72 -0.11 -0.14", "O -3.89 -5.78 0.99", "Mo 4.20 0.94 -0.14", "Mo -2.51 0.93 -0.20", "Mo 1.67 1.97 -0.15", "Mo 1.48 -6.24 -0.22", "Mo 3.10 -4.19 -0.14", "Mo -1.94 -2.16 -0.14", "O -5.33 0.33 0.99", "Mo -3.57 -4.17 -0.19", "Mo -0.50 -8.28 -0.13"]}}, "as_the_other_functionals_relaxed_it": {"rev-vdW-DF2": {"lattice_longer_by_percent": 0.1, "bond_from_its_Hf_to_O_ang": 2.19}, "vdW-DF2": {"lattice_longer_by_percent": 2.7, "bond_from_its_Hf_to_O_ang": 2.2}}, "orbital_levels_from_the_vacuum_eV": {"about": "An empty level within 1.2 eV of the vacuum is left out.", "r²SCAN+rVV10": {"free_adsorbate": {"highest_filled": -6.18}}}, "runs_below": "They are those on the slab with its adsorbate, and any that ran out of memory. The references' had like inputs, and are left out with their warnings. The first steps were stopped after six on purpose, which the DFT code can call a failure.", "run_times": ["relaxations with a learned potential, and not DFT (162 atoms): 68 s on one shared H100.", "search for poses with the learned potential PET-MAD-S 1.6.0 and D3 (162 atoms): 2,091 s on 16 vCPUs (Intel Xeon).", "r²SCAN+rVV10 first steps from several poses in the DFT code, 3 runs (162 atoms): 1,155 to 2,495 s each on 16 vCPUs (AMD EPYC).", "r²SCAN+rVV10 relaxation, 4 runs (162 atoms): 718 to 2,361 s each on 16 vCPUs (AMD EPYC).", "r²SCAN+rVV10 single point, 3 runs (162 atoms): 432 to 913 s each on 32 vCPUs (AMD EPYC).", "rev-vdW-DF2 relaxation (162 atoms): 392 s on 16 vCPUs (AMD EPYC).", "rev-vdW-DF2 single point (162 atoms): 154 s on 32 vCPUs (AMD EPYC).", "vdW-DF2 relaxation (162 atoms): 2,112 s on 16 vCPUs (AMD EPYC).", "vdW-DF2 single point (162 atoms): 225 s on 32 vCPUs (AMD EPYC)."]}